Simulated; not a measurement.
{"formula": "ZnSc6Se3S2", "space_group": "C2/m", "property": "optical response and colour of a metal", "method": {"name": "r²SCAN", "program": "dft", "known_error": "In our tests on 21 metals, its reflectance near 633 nm missed the measured one by 4 percentage points in the median, but by 19 to 28 in copper, TiN and AuAl₂, and in an earlier test by 38 in VN."}, "notes": ["The spectrum is that of independent particles, without local fields or spin–orbit coupling. The free electrons' damping isn't calculated, but taken as 0.1 eV. The transitions between bands are smeared by 0.1 eV, and their lifetimes, which would smooth peaks and dips, are left out.", "A reflectance is a flat surface's at normal incidence, and the colour is that of its mirror reflection in daylight. They and ε are means over polarisations. The film is free-standing and has that mean ε, and the sunlight is AM1.5G. The sphere is far smaller than the wavelength, and a value for a range is a mean over photon energy.", "The lowest plasmon is taken as the first energy at which ε₁ rises through zero with an ε₂ under 2, or under 5 if that zero is sharp. The strongest peak of energy loss can lie far higher. Over 8 eV ε₁ often grazes zero, so the plasmon can be many eV wide, and another zero could have counted. Its energy hasn't been tested against measurement."], "structure": {"cell": {"a": 6.571, "b": 11.369, "c": 6.63, "beta": 109.25}, "sites": [["Zn", "2a", 0, 0, 0], ["Sc", "4i", 0.2546, 0, 0.7681], ["Sc", "8j", 0.2435, 0.166, 0.2333], ["Se", "2d", 0, 0.5, 0.5], ["Se", "4h", 0, 0.1677, 0.5], ["S", "4g", 0, 0.3338, 0]], "relaxed_in": "r²SCAN", "starting_structure": "a calculated one from the Alexandria database"}, "values": {"unscreened_plasma_energy_of_free_electrons_eV": 3.29, "least_unscreened_plasma_energy_over_polarisations_eV": 2.97, "polarisation_of_plasmon_and_onset": "in the direction in which the crystal conducts best", "lowest_plasmon_eV": 18.28, "interband_onset_eV": null, "reflectance_percent": {"450 nm": 32, "550 nm": 41, "633 nm": 48, "650 nm": 49}, "permittivity_at_633_nm": {"ε1": -2.4, "ε2": 9.7}, "interband_ε2": {"0.5 eV": 28, "0.75 eV": 20, "1 eV": 23, "1.25 eV": 21, "1.5 eV": 16, "2 eV": 9.2, "3 eV": 5.6, "5 eV": 7.7}, "plasmonic_quality_−ε1/ε2_at_633_nm": 0.24, "colour_CIELAB": {"L*": 70, "a*": 3, "b*": 11, "C*": 12}, "sunlight_absorbed_by_an_opaque_piece_percent": 51, "daylight_through_a_10_nm_film_percent": 47, "width_of_hyperbolic_range_eV": 0.0, "absorption_of_a_small_sphere_in_water_um2_per_um3": {"400 to 700 nm": 29, "700 to 1350 nm": 8.3}, "mean_interband_ε2_from_800_to_2500_nm": 21}, "ground_state": {"method": "r²SCAN", "program": "dft", "energy_above_hull_meV_per_atom": 45, "magnetic_order": "none"}, "notes_on_the_results": {"notes": ["The free electrons' plasma energy is 3.29 eV (3.4 at 10° from a, 3.4 along b and 3.0 at 30° from c). The plasmon is given for light polarised in the direction in which the crystal conducts best. That polarisation's ε₁ first rises through zero at 0.79 eV, but with an ε₂ of 22 that is too damped to count as a plasmon. The lowest zero that is sharp, or has little loss, is the plasmon at 18.28 eV.", "Up to 8 eV, the mean ε₂ of the transitions between bands has a local peak of 7.9 at 5.2 eV. For light polarised in the direction in which the crystal conducts best, the ε₂ of the transitions between bands is already over 1 at 0.3 eV, the lowest energy that is looked at, so no onset is given. A clear window, in which it stays under 1 just above the plasmon, is looked for only where the plasmon lies under 5 eV.", "At 633 nm, depending on the polarisation, the reflectance runs from 47 to 49%, a contrast of 2 points.", "Between 0.5 and 5 eV, a small sphere of it in water absorbs with its most prominent peak at 3.28 eV, where its cross-section for each volume is 41 μm² per μm³ and ε is 0.45 + 4.1i for the polarisation that absorbs most. The sphere's plasmon needs ε₁ near −3.5 and a small ε₂.", "From 7.42 eV to 8 eV, the highest that is looked at, ε₁ is negative for one polarisation and positive for another, and that is the widest of several such stretches. But to count as hyperbolic it has to be larger in size than ε₂ in both, and no such range is 0.05 eV wide. Within that stretch it comes nearest at 7.56 eV, where ε is −0.26 + 6.0i nearly perpendicular to the ab plane and 0.63 + 5.3i at 3° from a."]}, "run_times": {"this_property": ["r²SCAN single point with independent-particle optics (12 atoms, 256 k-points, 128-point k-mesh for the optics, 169 bands, k·p interpolation between the k-points): 59 s on 16 vCPUs (AMD EPYC)."]}}